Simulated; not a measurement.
{"material": "amorphous Ge₀.₉Ti₀.₁O₂ on monolayer WS₂", "family": "amorphous insulators on monolayer channels", "design": {"channel": "WS2", "host": "Ge", "guest": "Ti", "share": 0.1, "nitrogen": 0}, "what": "one periodic stack of amorphous Ge₀.₉Ti₀.₁O₂ and monolayer WS₂, with two interfaces", "formula": "Ti4W12Ge37H8O86S24", "method": "A stack is periodic, with one perfect trigonal prismatic sheet of 12 formula units between the two faces of a film of the insulator. The film was melted and quenched alone by the learned potential PET-MAD, with every mass set to 25 u, and four hydrogens on each face, which extra anions balance (two H₂O in an oxide). Restraints kept it within 21 Å, the anions apart, and each hydrogen on an anion near its face. That potential, with D3's dispersion, laid the sheet on the film and set the stack's height. Then r²SCAN+rVV10 relaxed its atoms for up to about eight steps at Γ, and r²SCAN at one other k-point lined up the sheet and the film's middle by the potentials at their atoms. The insulator's edges are medians over 6 cells of the glass alone, which PET-MAD quenched and r²SCAN relaxed. They are from PBE0 with 1/ε∞ of exact exchange, in one snapshot of PET-MAD's zero-point and 300 K vibrations. The sheet is cut from the 2H crystal, as r²SCAN+rVV10 relaxes that. Its edges are the free sheet's in HSE06, each moved as spin–orbit coupling moves r²SCAN's. The code is our DFT code, but for the crystal, the spin–orbit shifts and the glass's ε∞, which are VASP's.", "check_against_measurements": {"summary": "This method failed its check, against 20 barriers for holes by photoemission on MoS₂ and WS₂ of one or more layers. A change of insulator was 1.31 eV off (root mean square), where 0.5 was allowed and predicting no change gives 1.28. The values were 1.0 eV off, and the worst, one each of TiO₂ and ZnO, 2.5 eV. Three changes of channel on silica were 0.95 eV off, against 0.57. Six conduction edges by internal photoemission were from 0.4 eV too low to 1.4 eV too high. These figures are from before hydrogen was tethered to the anions in the melt. The channel's gap, which the barrier for electrons subtracts, is unchecked, as are the density, the permittivity and the bonds.", "properties": {}}, "caveats": ["The barriers rest on the dipoles of the film's faces, which the potential and the assumed amount of hydrogen set, and the standard errors leave that out. The potential feels no long-range field, and nothing keeps a film unpolarised. So a stack's barriers are for the film's middle, between faces whose own can differ by 2 eV. An insulator that is grown on a sheet may meet it quite differently, and its screening of the sheet's gap isn't included.", "A stack has a gap if r²SCAN gives it over 0.3 eV at its one k-point. The others are averaged in, and the mean is unsound if they are the majority.", "By our own rule, a cell is partly crystallised if its cations' strongest Bragg peak is over half a perfect crystal's. Glassy ones have 0.15 to 0.4 of it, and some lie between.", "The hybrid's gaps of these glasses can miss those of real films by about 2 eV either way. Silica's is 9.9 eV against a measured 8.9 (Afanas'ev and Stesmans, 2000).", "The quick quench leaves defects in some films, such as molecules of water, or silicon with under four anions."], "this_stack": {"electron_barrier_ev": 1.033, "hole_barrier_ev": 3.626, "r2scan_gap_at_one_k_point_ev": 2.451}, "mean_of_all_stacks": {"electron_barrier_ev": 0.272, "hole_barrier_ev": 4.384, "percent_with_a_gap": 100.0}, "partly_crystallised": false, "strongest_bragg_peak_of_the_cations": 0.228, "closest_pair_across_without_hydrogen": {"atoms": "S–O", "angstrom": 3.08}, "hydrogens_on_no_anion": 0, "oxygens_with_two_or_more_hydrogens": 0, "quench_ps": 15.0, "structure_from_learned_potential": {"lattice_angstrom": [[10.97, 0.0, 0.0], [-5.485, 9.5, 0.0], [0.0, 0.0, 27.961]], "sites_fractional": [["W", 0.1615, 0.66, 0.0562], ["S", 0.8273, 0.3262, 0.9999], ["S", 0.8277, 0.3262, 0.1111], ["W", 0.3287, 0.9938, 0.057], ["S", 0.995, 0.6611, 0.0003], ["S", 0.9942, 0.6594, 0.1118], ["W", 0.1615, 0.161, 0.0572], ["S", 0.8284, 0.8269, 0.0006], ["S", 0.8272, 0.8268, 0.1123], ["W", 0.3276, 0.4938, 0.0563], ["S", 0.9947, 0.1602, 0.0013], ["S", 0.9936, 0.1604, 0.1123], ["W", 0.4944, 0.827, 0.0564], ["S", 0.1613, 0.4939, 0.0002], ["S", 0.1607, 0.4935, 0.1122], ["W", 0.4948, 0.3274, 0.0561], ["S", 0.1615, 0.9939, 0.0022], ["S", 0.1606, 0.9933, 0.1127], ["W", 0.661, 0.6601, 0.0561], ["S", 0.3268, 0.3262, 0.0006], ["S", 0.3286, 0.3279, 0.1124], ["W", 0.8269, 0.9928, 0.0564], ["S", 0.4942, 0.6606, 0.0003], ["S", 0.4949, 0.6606, 0.1122], ["W", 0.6605, 0.1597, 0.056], ["S", 0.3281, 0.828, 0.0007], ["S", 0.3278, 0.8269, 0.1126], ["W", 0.8275, 0.4932, 0.0556], ["S", 0.4934, 0.1596, 0.0004], ["S", 0.4954, 0.1616, 0.1123], ["W", 0.9935, 0.8263, 0.0568], ["S", 0.6612, 0.4937, 0.9998], ["S", 0.662, 0.4942, 0.1117], ["W", 0.9949, 0.3276, 0.056], ["S", 0.6612, 0.9932, 0.0003], ["S", 0.6612, 0.9941, 0.1122], ["Ge", 0.0272, 0.3558, 0.5824], ["O", 0.8319, 0.5206, 0.4892], ["O", 0.5442, 0.8335, 0.3347], ["O", 0.7865, 0.8052, 0.3605], ["O", 0.2438, 0.1707, 0.6635], ["O", 0.0472, 0.597, 0.2673], ["O", 0.5829, 0.1128, 0.6171], ["Ge", 0.9684, 0.7427, 0.6263], ["Ge", 0.8599, 0.2693, 0.7465], ["O", 0.8499, 0.2123, 0.5779], ["Ge", 0.3991, 0.6892, 0.6179], ["Ge", 0.4151, 0.9551, 0.7581], ["Ge", 0.5066, 0.4288, 0.3757], ["O", 0.8215, 0.3239, 0.3164], ["O", 0.0282, 0.4646, 0.4452], ["O", 0.0347, 0.6611, 0.8169], ["O", 0.087, 0.5816, 0.7246], ["O", 0.0703, 0.2896, 0.3583], ["O", 0.5927, 0.4997, 0.4307], ["Ge", 0.1255, 0.0197, 0.4582], ["Ge", 0.5631, 0.6144, 0.4667], ["O", 0.4915, 0.7168, 0.6709], ["O", 0.5264, 0.5681, 0.3394], ["O", 0.3034, 0.8248, 0.2874], ["Ge", 0.461, 0.4549, 0.7474], ["O", 0.2938, 0.8725, 0.8116], ["O", 0.8024, 0.6652, 0.857], ["O", 0.5558, 0.3997, 0.7828], ["Ge", 0.5009, 0.2446, 0.8146], ["O", 0.4383, 0.4926, 0.5076], ["O", 0.0272, 0.7792, 0.3255], ["O", 0.3308, 0.5154, 0.5962], ["Ge", 0.8607, 0.443, 0.4394], ["O", 0.6175, 0.3009, 0.8634], ["O", 0.7258, 0.8661, 0.7245], ["O", 0.3431, 0.7673, 0.743], ["O", 0.5814, 0.3349, 0.352], ["O", 0.0682, 0.2199, 0.2578], ["O", 0.5585, 0.0744, 0.2981], ["Ge", 0.6047, 0.7365, 0.3651], ["Ge", 0.4586, 0.4844, 0.5697], ["O", 0.5332, 0.9865, 0.7069], ["O", 0.5056, 0.624, 0.7635], ["O", 0.1283, 0.1781, 0.4437], ["Ge", 0.7388, 0.1591, 0.2887], ["O", 0.1705, 0.6209, 0.3591], ["O", 0.2785, 0.9852, 0.7326], ["Ti", 0.9346, 0.0798, 0.5324], ["Ge", 0.6677, 0.785, 0.5609], ["O", 0.8368, 0.7605, 0.6552], ["Ge", 0.7752, 0.3015, 0.8519], ["O", 0.086, 0.2525, 0.5546], ["O", 0.7829, 0.2661, 0.6922], ["Ti", 0.1456, 0.3438, 0.7896], ["O", 0.8194, 0.4539, 0.2051], ["Ge", 0.2308, 0.9648, 0.8434], ["O", 0.8176, 0.0871, 0.4863], ["O", 0.0267, 0.8798, 0.4187], ["O", 0.0322, 0.995, 0.5111], ["Ti", 0.1797, 0.6602, 0.7796], ["O", 0.5456, 0.89, 0.7938], ["O", 0.743, 0.263, 0.4311], ["O", 0.9573, 0.5859, 0.6451], ["O", 0.1958, 0.5224, 0.8091], ["O", 0.252, 0.7032, 0.6335], ["O", 0.5398, 0.7191, 0.4236], ["O", 0.6912, 0.7534, 0.5007], ["O", 0.05, 0.9208, 0.8237], ["O", 0.9242, 0.7465, 0.2173], ["O", 0.1311, 0.887, 0.6414], ["Ge", 0.6062, 0.1485, 0.6778], ["O", 0.4438, 0.3293, 0.593], ["O", 0.7475, 0.4044, 0.5811], ["O", 0.7687, 0.5445, 0.2915], ["O", 0.5164, 0.2388, 0.6881], ["O", 0.8103, 0.1027, 0.767], ["O", 0.7847, 0.1863, 0.2279], ["O", 0.9364, 0.7059, 0.565], ["O", 0.0553, 0.1989, 0.8333], ["O", 0.0245, 0.9826, 0.7188], ["Ge", 0.0034, 0.1563, 0.3149], ["O", 0.0205, 0.0142, 0.9092], ["O", 0.2095, 0.9073, 0.9021], ["Ge", 0.4197, 0.2951, 0.6545], ["Ge", 0.7578, 0.4302, 0.337], ["Ge", 0.7096, 0.0097, 0.8153], ["O", 0.8512, 0.708, 0.7541], ["Ge", 0.1768, 0.0054, 0.6895], ["Ge", 0.8587, 0.8331, 0.7121], ["Ge", 0.1009, 0.57, 0.6624], ["O", 0.8192, 0.941, 0.575], ["O", 0.9104, 0.4158, 0.8896], ["Ge", 0.9773, 0.0258, 0.8499], ["O", 0.5332, 0.1266, 0.7831], ["Ge", 0.4456, 0.9162, 0.3264], ["O", 0.2622, 0.743, 0.4521], ["Ge", 0.6979, 0.2269, 0.5746], ["O", 0.7358, 0.1268, 0.8625], ["O", 0.6138, 0.1651, 0.5206], ["O", 0.2894, 0.3343, 0.7655], ["O", 0.0532, 0.0356, 0.3328], ["O", 0.831, 0.3609, 0.7927], ["Ge", 0.9673, 0.871, 0.3605], ["Ge", 0.9218, 0.7244, 0.8101], ["O", 0.799, 0.9215, 0.837], ["Ge", 0.8946, 0.5932, 0.2468], ["Ge", 0.1406, 0.7121, 0.3142], ["Ge", 0.8917, 0.5342, 0.5482], ["Ge", 0.3574, 0.9227, 0.4362], ["O", 0.6242, 0.6233, 0.5881], ["Ge", 0.6828, 0.1219, 0.4715], ["O", 0.4687, 0.4522, 0.6852], ["O", 0.0328, 0.4994, 0.5516], ["Ge", 0.1862, 0.5866, 0.4189], ["O", 0.3258, 0.1478, 0.8366], ["O", 0.3329, 0.2957, 0.377], ["O", 0.8565, 0.5271, 0.3866], ["O", 0.5344, 0.979, 0.4473], ["O", 0.2716, 0.4864, 0.4217], ["Ge", 0.1953, 0.3114, 0.4011], ["Ti", 0.5349, 0.7801, 0.7307], ["O", 0.0695, 0.405, 0.6425], ["O", 0.0379, 0.3236, 0.7394], ["O", 0.3531, 0.938, 0.3738], ["O", 0.8185, 0.0704, 0.3133], ["O", 0.5162, 0.8013, 0.5734], ["O", 0.2864, 0.0186, 0.4635], ["H", 0.9683, 0.8259, 0.2387], ["H", 0.9933, 0.2199, 0.2392], ["H", 0.7913, 0.2747, 0.2177], ["H", 0.8745, 0.4776, 0.1761], ["H", 0.7287, 0.6867, 0.8507], ["H", 0.0192, 0.0858, 0.9293], ["H", 0.9673, 0.5033, 0.8724], ["H", 0.155, 0.9411, 0.9192]]}, "structure_after_r2scan": {"lattice_angstrom": [[10.97, 0.0, 0.0], [-5.485, 9.5, 0.0], [0.0, 0.0, 27.961]], "sites_fractional": [["W", 0.1405, 0.6385, 0.0553], ["S", 0.8056, 0.304, 0.9991], ["S", 0.806, 0.3042, 0.111], ["W", 0.307, 0.9715, 0.0563], ["S", 0.9735, 0.6393, 0.9992], ["S", 0.9736, 0.6381, 0.1109], ["W", 0.1404, 0.1391, 0.0564], ["S", 0.8065, 0.8052, 0.9995], ["S", 0.8056, 0.8047, 0.1121], ["W", 0.3064, 0.4716, 0.0556], ["S", 0.9733, 0.139, 0.0005], ["S", 0.9726, 0.1391, 0.112], ["W", 0.4731, 0.8049, 0.0557], ["S", 0.1402, 0.4721, 0.9992], ["S", 0.1397, 0.472, 0.1117], ["W", 0.4731, 0.305, 0.0556], ["S", 0.1403, 0.9722, 0.0012], ["S", 0.1395, 0.9715, 0.1125], ["W", 0.6399, 0.6384, 0.0555], ["S", 0.306, 0.3046, 0.9996], ["S", 0.3075, 0.3059, 0.1121], ["W", 0.8058, 0.9711, 0.0559], ["S", 0.473, 0.6383, 0.9995], ["S", 0.4733, 0.6382, 0.1117], ["W", 0.6392, 0.1377, 0.0554], ["S", 0.3072, 0.8058, 0.9996], ["S", 0.3065, 0.8042, 0.112], ["W", 0.806, 0.4713, 0.0549], ["S", 0.4723, 0.1376, 0.9995], ["S", 0.4739, 0.1389, 0.112], ["W", 0.9723, 0.805, 0.056], ["S", 0.6392, 0.4715, 0.9991], ["S", 0.6401, 0.4718, 0.1114], ["W", 0.9733, 0.3061, 0.0554], ["S", 0.6397, 0.9711, 0.9994], ["S", 0.6394, 0.9715, 0.1119], ["Ge", 0.0227, 0.357, 0.5843], ["O", 0.8376, 0.5285, 0.4886], ["O", 0.5594, 0.8451, 0.3346], ["O", 0.8015, 0.8174, 0.3666], ["O", 0.241, 0.1726, 0.6623], ["O", 0.058, 0.6022, 0.2698], ["O", 0.5745, 0.1239, 0.6164], ["Ge", 0.9672, 0.7466, 0.6265], ["Ge", 0.8591, 0.2755, 0.7449], ["O", 0.8454, 0.2174, 0.5836], ["Ge", 0.4033, 0.6953, 0.6178], ["Ge", 0.4141, 0.9573, 0.7569], ["Ge", 0.5165, 0.439, 0.3743], ["O", 0.8321, 0.3323, 0.3171], ["O", 0.0418, 0.4799, 0.4471], ["O", 0.0367, 0.6638, 0.8172], ["O", 0.0865, 0.5864, 0.7243], ["O", 0.0679, 0.2875, 0.3662], ["O", 0.5963, 0.5044, 0.4306], ["Ge", 0.1469, 0.03, 0.4596], ["Ge", 0.5672, 0.62, 0.4662], ["O", 0.4929, 0.7194, 0.6711], ["O", 0.5453, 0.5823, 0.3385], ["O", 0.3148, 0.8335, 0.2888], ["Ge", 0.457, 0.453, 0.7471], ["O", 0.2947, 0.8749, 0.8107], ["O", 0.8064, 0.6697, 0.8574], ["O", 0.5534, 0.4027, 0.7836], ["Ge", 0.5013, 0.2459, 0.8143], ["O", 0.4432, 0.4982, 0.5074], ["O", 0.0398, 0.7883, 0.3266], ["O", 0.3361, 0.5226, 0.5956], ["Ge", 0.8732, 0.4536, 0.4394], ["O", 0.6196, 0.3022, 0.8624], ["O", 0.7235, 0.8623, 0.7274], ["O", 0.3428, 0.7693, 0.7421], ["O", 0.5922, 0.3439, 0.3525], ["O", 0.0903, 0.2446, 0.2644], ["O", 0.5705, 0.083, 0.2969], ["Ge", 0.6187, 0.7483, 0.3656], ["Ge", 0.4631, 0.4902, 0.5693], ["O", 0.5296, 0.9906, 0.705], ["O", 0.4963, 0.62, 0.7642], ["O", 0.1581, 0.1934, 0.4481], ["Ge", 0.7516, 0.1687, 0.2884], ["O", 0.1873, 0.6314, 0.3604], ["O", 0.2752, 0.9865, 0.7327], ["Ti", 0.947, 0.0812, 0.5323], ["Ge", 0.6742, 0.7899, 0.5611], ["O", 0.8356, 0.7634, 0.6557], ["Ge", 0.7775, 0.3034, 0.851], ["O", 0.0836, 0.255, 0.5566], ["O", 0.7792, 0.2744, 0.6912], ["Ti", 0.1445, 0.3452, 0.7877], ["O", 0.831, 0.4583, 0.2069], ["Ge", 0.2317, 0.9666, 0.8432], ["O", 0.8328, 0.0967, 0.4875], ["O", 0.0506, 0.8932, 0.419], ["O", 0.0468, 0.9992, 0.5114], ["Ti", 0.1806, 0.6628, 0.7796], ["O", 0.5459, 0.8935, 0.7922], ["O", 0.7603, 0.2726, 0.4313], ["O", 0.9594, 0.59, 0.644], ["O", 0.1977, 0.5244, 0.8075], ["O", 0.2558, 0.7096, 0.6329], ["O", 0.5458, 0.7259, 0.4231], ["O", 0.6957, 0.7585, 0.5007], ["O", 0.0519, 0.9241, 0.8225], ["O", 0.9402, 0.7519, 0.2164], ["O", 0.1301, 0.8896, 0.642], ["Ge", 0.6023, 0.1542, 0.6776], ["O", 0.4433, 0.3332, 0.5927], ["O", 0.7439, 0.4125, 0.58], ["O", 0.7822, 0.5555, 0.2922], ["O", 0.5103, 0.2418, 0.6894], ["O", 0.8052, 0.1055, 0.7625], ["O", 0.8034, 0.1978, 0.2284], ["O", 0.9374, 0.7118, 0.5651], ["O", 0.051, 0.2013, 0.8312], ["O", 0.0228, 0.9874, 0.7188], ["Ge", 0.0129, 0.1665, 0.3187], ["O", 0.0205, 0.016, 0.9074], ["O", 0.2095, 0.904, 0.901], ["Ge", 0.4168, 0.2984, 0.6541], ["Ge", 0.7688, 0.4393, 0.3371], ["Ge", 0.7121, 0.0129, 0.8122], ["O", 0.8575, 0.71, 0.7534], ["Ge", 0.1751, 0.0092, 0.6898], ["Ge", 0.8588, 0.835, 0.7129], ["Ge", 0.1046, 0.5778, 0.6623], ["O", 0.8282, 0.9443, 0.5747], ["O", 0.9116, 0.4133, 0.8898], ["Ge", 0.9777, 0.0287, 0.8485], ["O", 0.5327, 0.1295, 0.7815], ["Ge", 0.4595, 0.9267, 0.3266], ["O", 0.28, 0.7541, 0.4533], ["Ge", 0.6971, 0.2352, 0.5752], ["O", 0.7394, 0.1287, 0.8598], ["O", 0.6245, 0.1736, 0.5195], ["O", 0.2845, 0.3286, 0.763], ["O", 0.0642, 0.0446, 0.3339], ["O", 0.8329, 0.3659, 0.7919], ["Ge", 0.9819, 0.8811, 0.362], ["Ge", 0.9243, 0.7278, 0.8102], ["O", 0.8011, 0.9239, 0.8332], ["Ge", 0.9078, 0.6001, 0.2472], ["Ge", 0.1525, 0.7201, 0.3156], ["Ge", 0.8921, 0.5398, 0.5482], ["Ge", 0.3762, 0.9328, 0.4369], ["O", 0.6295, 0.6272, 0.588], ["Ge", 0.6989, 0.132, 0.4717], ["O", 0.466, 0.4553, 0.6849], ["O", 0.0287, 0.4984, 0.5517], ["Ge", 0.2006, 0.5975, 0.4204], ["O", 0.3267, 0.1497, 0.8368], ["O", 0.3405, 0.3105, 0.3728], ["O", 0.8682, 0.5367, 0.3867], ["O", 0.5534, 0.9869, 0.4471], ["O", 0.2836, 0.4953, 0.424], ["Ge", 0.2079, 0.3205, 0.4036], ["Ti", 0.5319, 0.7778, 0.7318], ["O", 0.0755, 0.4129, 0.6431], ["O", 0.0368, 0.3284, 0.7378], ["O", 0.3708, 0.9508, 0.3749], ["O", 0.8288, 0.0789, 0.3145], ["O", 0.5248, 0.809, 0.5743], ["O", 0.3072, 0.029, 0.4653], ["H", 0.9919, 0.8353, 0.2357], ["H", 0.0198, 0.2427, 0.2429], ["H", 0.8105, 0.2864, 0.2178], ["H", 0.8644, 0.4899, 0.1747], ["H", 0.7312, 0.69, 0.852], ["H", 0.012, 0.0815, 0.9288], ["H", 0.967, 0.5051, 0.875], ["H", 0.1586, 0.9383, 0.9201]]}, "definitions": "The barrier for holes is the channel's valence edge less the insulator's, and that for electrons is the insulator's conduction edge less the channel's. By our own rule, the glass's valence edge passes over one filled level for every 20 anions, which in oxides usually puts it 0.2 to 0.7 eV under the highest, and with nitrogen can put it further. Its conduction edge passes over up to as many empty levels that are spread over fewer than ten atoms.", "run_times": ["r²SCAN and HSE06 on the channel in our DFT code, 2 runs (3 to 12 atoms): 22 to 28 s each on 16 vCPUs (AMD EPYC, Intel Xeon).", "melt, quench and vibrations of the glass with PET-MAD, 6 runs (114 atoms): 1,868 to 2,656 s each on 4 vCPUs (AMD EPYC).", "r²SCAN relaxation of the glass in our DFT code, 6 runs (114 atoms): 169 to 753 s each on 16 vCPUs (AMD EPYC).", "levels of the glass in our DFT code, once with HSE06 and twice with dielectric-dependent PBE0, 6 runs (114 atoms): 479 to 889 s each on 16 vCPUs (AMD EPYC, Intel Xeon).", "melt and quench of the film with PET-MAD, 16 runs (135 atoms): 2,053 to 2,672 s each on 4 vCPUs (AMD EPYC).", "relaxation of the sheet on the film with PET-MAD and D3, 16 runs (171 atoms): 471 to 652 s each on 4 vCPUs (AMD EPYC).", "r²SCAN+rVV10 relaxation of the stack in our DFT code, 16 runs (171 atoms): 88 to 171 s each on 16 vCPUs (AMD EPYC, Intel Xeon)."]}